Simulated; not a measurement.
{"formula": "CaAuO2", "space_group": "C2/m", "property": "infrared spectrum", "method": {"name": "r²SCAN, from the harmonic vibrations at Γ and the Born charges", "program": "dft", "known_error": "In our tests of r²SCAN on 200 measured infrared and Raman lines of 41 crystals, half of the frequencies were within 1.6% and nine in ten within 7%, soft ones worst, but no intensity was compared with a measurement."}, "notes": ["By symmetry, the optical modes are 3Ag + 3Bg, seen in Raman spectra alone; and 6Au + 9Bu, seen in infrared spectra alone.", "Only a few kinds of bond are examined in naming a mode's motion, so it may also stretch others.", "The lines are at their harmonic, transverse frequencies. Stability away from Γ wasn't calculated. Intensities are areas, averaged over directions and for a mole of the formula as it's written. A relative one has the largest as 100, and is null where symmetry forbids the line. Brackets give the direction of the field that is absorbed. Only the main shares of the kinetic energy are given.", "The values leave out spin–orbit coupling.", "The remaining notes are on the crystal's structure and ground state.", "In our tests on compounds of Rh, Ir, Pd, Pt or Au with oxygen or a halogen, the gap in r²SCAN was typically 30 to 50% narrower than HSE06's, which may itself be too wide."], "caution": "Some of these results are doubtful; see the notes after them.", "values": {"infrared_active_lines": 15, "strongest_line_cm-1": 512, "its_intensity_km_per_mol": 657, "total_intensity_km_per_mol": 2365, "highest_polar_longitudinal_frequency_cm-1": 651, "lines": [{"frequency_cm-1": 77, "symmetry": "Bu (⊥ b)", "relative_intensity": 2, "raman_active": false, "kinetic_energy": "Au 72%, Ca 21%"}, {"frequency_cm-1": 110, "symmetry": "Au (∥ b)", "relative_intensity": 0, "raman_active": false, "kinetic_energy": "Au 88%"}, {"frequency_cm-1": 114, "symmetry": "Bu (⊥ b)", "relative_intensity": 5, "raman_active": false, "kinetic_energy": "Ca 51%, Au 40%"}, {"frequency_cm-1": 122, "symmetry": "Bu (⊥ b)", "relative_intensity": 8, "raman_active": false, "kinetic_energy": "Ca 74%, Au 23%"}, {"frequency_cm-1": 127, "symmetry": "Au (∥ b)", "relative_intensity": 1, "raman_active": false, "kinetic_energy": "Ca 98%"}, {"frequency_cm-1": 135, "symmetry": "Bu (⊥ b)", "relative_intensity": 7, "raman_active": false, "kinetic_energy": "Au 50%, Ca 48%"}, {"frequency_cm-1": 167, "symmetry": "Au (∥ b)", "relative_intensity": 28, "raman_active": false, "kinetic_energy": "Ca 79%, Au 18%"}, {"frequency_cm-1": 203, "symmetry": "Bu (⊥ b)", "relative_intensity": 6, "raman_active": false, "kinetic_energy": "Ca 57%, Au 39%"}, {"frequency_cm-1": 230, "symmetry": "Bg", "relative_intensity": null, "raman_active": true, "kinetic_energy": "O 100%"}, {"frequency_cm-1": 257, "symmetry": "Bg", "relative_intensity": null, "raman_active": true, "kinetic_energy": "O 100%"}, {"frequency_cm-1": 272, "symmetry": "Au (∥ b)", "relative_intensity": 11, "raman_active": false, "kinetic_energy": "Ca 96%"}, {"frequency_cm-1": 297, "symmetry": "Bu (⊥ b)", "relative_intensity": 40, "raman_active": false, "kinetic_energy": "O 85%"}, {"frequency_cm-1": 331, "symmetry": "Bu (⊥ b)", "relative_intensity": 25, "raman_active": false, "kinetic_energy": "O 88%"}, {"frequency_cm-1": 344, "symmetry": "Au (∥ b)", "relative_intensity": 12, "raman_active": false, "kinetic_energy": "O 93%"}, {"frequency_cm-1": 395, "symmetry": "Ag", "relative_intensity": null, "raman_active": true, "kinetic_energy": "O 100%", "motion": "stretches Au–O"}, {"frequency_cm-1": 404, "symmetry": "Bg", "relative_intensity": null, "raman_active": true, "kinetic_energy": "O 100%"}, {"frequency_cm-1": 490, "symmetry": "Bu (⊥ b)", "relative_intensity": 27, "raman_active": false, "kinetic_energy": "O 88%", "motion": "stretches Au–O"}, {"frequency_cm-1": 497, "symmetry": "Ag", "relative_intensity": null, "raman_active": true, "kinetic_energy": "O 100%", "motion": "stretches Au–O"}, {"frequency_cm-1": 512, "symmetry": "Au (∥ b)", "relative_intensity": 100, "raman_active": false, "kinetic_energy": "O 87%", "motion": "stretches Au–O"}, {"frequency_cm-1": 583, "symmetry": "Ag", "relative_intensity": null, "raman_active": true, "kinetic_energy": "O 100%", "motion": "stretches Au–O"}, {"frequency_cm-1": 585, "symmetry": "Bu (⊥ b)", "relative_intensity": 86, "raman_active": false, "kinetic_energy": "O 91%", "motion": "stretches Au–O"}]}, "structure": {"cell": {"a": 6.838, "b": 9.552, "c": 3.443, "beta": 89.82}, "sites": [["Ca", "4e", 0.25, 0.25, 0], ["Au", "2c", 0, 0, 0.5], ["Au", "2d", 0, 0.5, 0.5], ["O", "4h", 0, 0.213, 0.5], ["O", "4i", 0.2497, 0, 0.8154]], "relaxed_in": "r²SCAN", "starting_structure": "a calculated one from the Alexandria database"}, "ground_state": {"method": "r²SCAN", "program": "dft", "energy_above_hull_meV_per_atom": 84, "magnetic_order": "none"}, "notes_on_the_results": {"notes": ["The second strongest line, at 585 cm⁻¹, is 86% as strong as the strongest, so a small error could make them change places.", "The Born charges, as means over directions and each element's atoms, are 2.72 for Ca, 1.31 for Au and −2.01 for O. A line's dipole needn't follow from the mean Born charges, since their principal values run from −0.37 to 3.26 for Au and from −3.37 to −0.97 for O."]}, "run_times": {"this_property": ["r²SCAN DFPT Γ-point phonons, permittivity and Born charges with their ground state (8 atoms, 120 k-points, 588-point k-mesh for the density and further k-points of its own for the field's response): 1.8 min on 16 vCPUs (Intel Xeon)."]}}